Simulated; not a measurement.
{"formula": "BaAu3Si", "space_group": "P4/nmm", "property": "relaxed structure and formation energy", "method": {"name": "r²SCAN", "program": "dft", "known_error": "On alloys and other crystals with few anions or none in our tests, it missed measured formation enthalpies by 0.05 eV per atom and volumes by 1.5% on average. Its competing phases and elements may have used any of our builds. Put on one zero, their energies agreed within 0.13 meV per atom in nine of ten, but about one magnetic run in fifty ended in another state."}, "notes": ["A learned potential took the relaxation's first steps, and DFT finished it. No distortion of lower symmetry was looked for, except any that an order of spins or orbitals brings, so the crystal may be unstable against one.", "The values with spin–orbit coupling rest on a further run, with no atom moved. All the others leave it out.", "The hull is built from a list of measured and predicted phases of these elements, in the same method. Most of those were relaxed by a learned potential and then loosely by DFT, which in a few left the potential's cell as it was.", "In our tests the cohesive energies of 22 transition metals missed by 0.4 eV per atom on average, and a compound carries its elements' errors in proportion.", "The states at the Fermi level are averaged over about 0.1 eV.", "A label such as Au1 counts that element's sites, in the structure's order.", "The formation energy is relative to bcc Ba, fcc Au and diamond Si."], "values": {"formation_energy_eV_per_atom": -0.612, "energy_above_hull_meV_per_atom": 0, "cohesive_energy_eV_per_atom": 4.01, "band_gap_eV": 0.0, "states_at_fermi_level_per_eV_per_atom": 0.5, "unenhanced_sommerfeld_coefficient_mJ_per_K2_per_mol_of_atoms": 1.18, "density_g_per_cm3": 11.03, "volume_Å3_per_atom": 22.78, "magnetic_order": "none", "formation_energy_with_spin_orbit_eV_per_atom": -0.612, "band_gap_with_spin_orbit_eV": 0.0, "states_at_fermi_level_with_spin_orbit_per_eV_per_atom": 0.48, "dimensions_of_bonding": 3, "is_polar": false, "nearest_neighbours_Å": {"Au–Si": 2.46, "Ba–Au": 3.38}, "neighbours": {"Ba": "12 Au (4 at 3.38 and 8 at 3.52 Å) and 4 Si at 3.66 Å", "Au1": "2 Si at 2.46 and 2.86 Å, 4 Au at 2.95 Å and 4 Ba at 3.38 Å", "Au2": "2 Si at 2.53 Å (180° apart), 6 Au (2 at 2.95 and 4 at 3.27 Å) and 4 Ba at 3.52 Å", "Si": "6 Au (1 at 2.46, 4 at 2.53 and 1 at 2.86 Å) and 4 Ba at 3.66 Å"}, "lowest_mixture_of_other_formulas": [{"formula": "BaAu5Si2", "space_group": "Pnma", "share_of_atoms": 0.4, "formation_energy_eV_per_atom": -0.442, "structure_is_by_analogy": true}, {"formula": "BaAu2", "space_group": "P6/mmm", "share_of_atoms": 0.3, "formation_energy_eV_per_atom": -0.816, "structure_is_from": "the Materials Project"}, {"formula": "BaAu3Si2", "space_group": "C2/m", "share_of_atoms": 0.3, "formation_energy_eV_per_atom": -0.493, "structure_is_from": "Alexandria"}], "energy_above_that_mixture_meV_per_atom": -42}, "structure": {"origin_choice": 2, "cell": {"a": 6.548, "c": 5.313}, "sites": [["Ba", "2a", 0.75, 0.25, 0], ["Au", "2c", 0.25, 0.25, 0.1552], ["Au", "4e", 0, 0, 0.5], ["Si", "2c", 0.25, 0.25, 0.6927]], "relaxed_in": "r²SCAN", "before_relaxation": {"source": "a calculated one, made by putting other elements into a structure from the Materials Project or the Crystallography Open Database and relaxing it with the learned potential PET-OMat", "space_group": "P4/nmm", "origin_choice": 2, "cell": {"a": 6.517, "c": 5.465}, "sites": [["Ba", "2a", 0.75, 0.25, 0], ["Au", "2c", 0.25, 0.25, 0.1554], ["Au", "4e", 0, 0, 0.5], ["Si", "2c", 0.25, 0.25, 0.7002]]}}, "notes_on_the_results": {"notes": ["Another structure of this formula, one built by analogy with a form of BaAu₃Ge, in space group I4mm, lies 27 meV per atom above the crystal.", "The relaxed crystal is itself among the listed phases, one from OQMD.", "No lower state came from starting with parallel spins."]}, "run_times": {"relaxation_and_ground_state": ["The learned potential PET-MAD, first guess at the structure, which DFT may not use (10 atoms): 14 s on 4 vCPUs (AMD EPYC).", "r²SCAN single point, 5 runs (10 atoms): from 12 s (48 k-points, spin-polarised) to 25 s (384 k-points) on 4 vCPUs (AMD EPYC), summing to 97 s.", "r²SCAN relaxation (10 atoms, 160 k-points, 5 steps): 29 s on 4 vCPUs (AMD EPYC).", "r²SCAN single point with band energies (10 atoms, 180 k-points, bands at 118 k-points): 15 s on 16 vCPUs (AMD EPYC).", "r²SCAN single point with density of states (10 atoms, 108 k-points, 864-point k-mesh for the density of states): 42 s on 4 vCPUs (AMD EPYC).", "r²SCAN+SOC single point with density of states (10 atoms, 108 k-points, 864-point k-mesh for the density of states): 28 s on 16 vCPUs (AMD EPYC).", "Together these used 24 vCPU-minutes."]}}